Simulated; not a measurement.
{"formula": "Ca2MgScSe4", "space_group": "P2/m", "property": "electric field gradients and quadrupole couplings", "method": {"name": "r²SCAN", "program": "dft", "known_error": "In our tests on 74 crystals, 83 quadrupole couplings of various elements lay typically 10% from the measured ones, and within 25% four times in five, though small ones can be far off."}, "notes": ["The gradients are for atoms at rest. Vzz is the tensor's principal value of largest size. A coupling is the size of eQVzz/h, for the isotope's tabulated quadrupole moment Q (Stone, IAEA, INDC(NDS)-0833, 2021). A site's number counts its element's sites in the structure's order."], "structure": {"cell": {"a": 6.982, "b": 3.997, "c": 6.988, "beta": 109.37}, "sites": [["Ca", "1a", 0, 0, 0], ["Ca", "1f", 0, 0.5, 0.5], ["Mg", "1e", 0.5, 0.5, 0], ["Sc", "1g", 0.5, 0, 0.5], ["Se", "2m", 0.2718, 0, 0.7578], ["Se", "2n", 0.2686, 0.5, 0.2557]], "relaxed_in": "r²SCAN", "starting_structure": "a calculated one from the Alexandria database"}, "values": {"sites": {"Ca1": {"Vzz_1e21_V_per_m2": -0.34, "asymmetry": 0.73, "isotope": "43Ca", "quadrupole_coupling_size_MHz": 0.336, "highest_NQR_line_MHz": 0.068}, "Ca2": {"Vzz_1e21_V_per_m2": -0.29, "asymmetry": 0.35, "isotope": "43Ca", "quadrupole_coupling_size_MHz": 0.291, "highest_NQR_line_MHz": 0.062}, "Mg": {"Vzz_1e21_V_per_m2": 0.19, "asymmetry": 0.63, "isotope": "25Mg", "quadrupole_coupling_size_MHz": 0.92, "highest_NQR_line_MHz": 0.259}, "Sc": {"Vzz_1e21_V_per_m2": 0.62, "asymmetry": 0.62, "Vzz_axis": "at 20° to its shortest bond (to Se)", "isotope": "45Sc", "quadrupole_coupling_size_MHz": 3.29, "highest_NQR_line_MHz": 0.677}, "Se1": {"Vzz_1e21_V_per_m2": -1.2, "asymmetry": 0.33}, "Se2": {"Vzz_1e21_V_per_m2": 1.31, "asymmetry": 0.4}}}, "ground_state": {"method": "r²SCAN", "program": "dft", "energy_above_hull_meV_per_atom": 59, "magnetic_order": "none"}, "notes_on_the_results": {"notes": ["At Ca1, Ca2, Mg, Se1 and Se2, a coarser mesh of k-points may change the gradient by up to a quarter, or by 0.04 × 10²¹ V/m² where it is small."]}, "run_times": {"this_property": ["r²SCAN single point with electric field gradients, 2 runs (8 atoms): 20 s (1,008 k-points) and 40 s (2,200 k-points) on 16 vCPUs (AMD EPYC)."]}}